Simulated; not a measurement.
{"formula": "SmYS2Cl2", "space_group": "Pmm2", "property": "refractive index and optical absorption", "method": {"name": "r²SCAN+rVV10 by independent particles, moved to HSE06's gap, without excitons, local fields, phonons or spin–orbit coupling", "program": "our DFT code", "known_error": "We have no test with 4f electrons held in the core, and in our tests on 54 other crystals with direct gaps over 1.2 eV, it missed the refractive index measured below the gap by 3% on average."}, "notes": ["Local fields would lower the index and the absorption most for light polarised perpendicular to its layers. In our tests on four layered semiconductors, that index less the one within the layers was 0.2 to 0.6 too high, so a large birefringence may be half the real one, and a small one many times too small or of the wrong sign. The 4f electrons of Sm are held in the core, so every transition from or to them is missing, and the real crystal can absorb light below these onsets.", "The onsets share the error of HSE06's gap. In our tests on six semiconductors with 4f electrons in the core, HSE06's gap was narrower than the measured one, mostly an edge of absorption, by 0.35 eV on average and by up to 0.6.", "The remaining notes are on the crystal's structure and ground state.", "Sm is calculated as trivalent, with its 4f electrons held in the core, so their moment and levels are left out. Its PAW file is pslibrary's, regenerated with an added f projector that was set by agreement with VASP.", "Sm's empty 4f level may really lie below the conduction band, and narrow the gap.", "The gap in r²SCAN+rVV10 is usually too narrow, unless a real 4f level lies inside it."], "caution": "The crystal's structure or ground state is in some doubt; see the notes after the results.", "values": {"refractive_index_at_long_wavelengths": 2.1, "electronic_permittivity": 4.39, "refractive_index_at_589_nm": 2.18, "refractive_index_at_589_nm_by_polarisation": {"along a": 2.17, "along b": 2.29, "along c": 2.07}, "birefringence_at_long_wavelengths": 0.175, "birefringence_at_589_nm": 0.221, "abbe_number": 18, "onset_of_direct_absorption_at_1_per_μm_eV": 4.18, "onset_above_band_gap_eV": 0.41, "onset_of_direct_absorption_at_10_per_μm_eV": 4.36, "direct_absorption_at_589_nm_per_μm": 0, "efficiency_of_an_ideal_solar_cell_0.5_μm_thick_by_direct_absorption_percent": 0.0}, "structure": {"cell": {"a": 4.069, "b": 5.377, "c": 7.427}, "sites": [["Sm", "1a", 0, 0, 0], ["Y", "1d", 0.5, 0.5, 0.3239], ["S", "1b", 0, 0.5, 0.0755], ["S", "1c", 0.5, 0, 0.2598], ["Cl", "1b", 0, 0.5, 0.5583], ["Cl", "1c", 0.5, 0, 0.7574]], "relaxed_in": "r²SCAN+rVV10", "starting_structure": "a calculated one from the Open Quantum Materials Database"}, "ground_state": {"method": "r²SCAN+rVV10", "program": "our DFT code", "energy_above_hull_meV_per_atom": 47, "magnetic_order_without_4f_moments": "none"}, "notes_on_the_results": {"notes": ["Every transition is moved up by 0.64 eV, which makes the least direct gap 3.77 eV, as in HSE06. That is also its band gap, to within 0.02 eV.", "The transition across r²SCAN+rVV10's least direct gap, at Γ, is forbidden or nearly so: its Kane energy 2|p|²/m is under 0.01 eV. The first transition at that point whose mean Kane energy is 1 eV or more lies 0.43 eV higher.", "Direct absorption that is under 1 per μm, but can still matter in a thick piece, begins at the least direct gap of 3.77 eV.", "Some polarisation reaches 1 per μm at 4.16 eV, and at 4.30 eV all of them do, a spread of 0.14 eV. By axis, it is first reached at 4.16 eV along a, 4.25 eV along b and 4.30 eV along c.", "Up to 11 eV, the mean ε₂, smoothed by 0.1 eV, has peaks of 5.5 at 4.8 eV and 7.1 at 8.2 eV.", "The remaining notes are on the crystal's structure and ground state.", "The crystal's relaxation moved far from the starting structure."]}, "run_times": {"this_property": ["Our DFT code, HSE06 single point with band energies (6 atoms, 32 k-points, bands at 2 k-points): 39 s on 16 vCPUs (Intel Xeon).", "Our DFT code, r²SCAN+rVV10 single point with independent-particle optics (6 atoms, 108 k-points, 64 bands, k·p interpolation between the k-points): 86 s on 4 vCPUs (AMD EPYC).", "Our DFT code, r²SCAN+rVV10 single point with independent-particle optics (6 atoms, 108 k-points, 1 k-point for the optics, 24 empty bands): 36 s on 4 vCPUs (AMD EPYC).", "Together these used 19 vCPU-minutes."]}}